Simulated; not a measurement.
{"material": "NbGa₃ on ZnSe(110)", "family": "metallic compounds on III–V and II–VI semiconductors", "design": {"semiconductor": "ZnSe", "face": "(110)", "contact": "NbGa3"}, "name": "NbGa₃ on ZnSe(110)", "semiconductor": "ZnSe", "semiconductor_face": "(110)", "contact": "NbGa3", "contact_structure": "relaxed from COD 8107412", "contact_space_group": "I4/mmm", "spin": "none, so any magnetic order is left out", "terminating_element": null, "segregated_element": null, "method": "Periodic cells of alternating semiconductor and contact, each with two interfaces and its own orientation of the contact, which takes the strain. The learned potential PET-MAD chose each cell's endings and arrangement. Our DFT code then relaxed all but the semiconductor's middle in r²SCAN (PAW, 480 eV). A barrier joins r²SCAN's Fermi level to the bulk's HSE06 band edges through the electrostatic potential in that middle, with spin–orbit coupling in the valence edge. It and the interface energy are means of the cell's two interfaces. The interface energy is against the bulk semiconductor and the strained contact, whose strain energy is the learned potential's, at the chemical potentials given, which are in the middle of any range that is left free, and against the pure element for any added atoms. That with no reservoir has each cell at the potentials that favour it least, of those that the two crystals allow. A relaxation has settled once its forces are under 0.12 eV/Å and the next step promises under 0.03 eV, or once they are under 0.35 eV/Å and two steps have gained under 0.03 eV.", "check_against_measurements": {"summary": "This method failed its comparison with measurements on such contacts. Against 47 published barriers of cleanly laid contacts on III–V crystals, nearly all pure metals and two on an antimony-covered face, it was 0.30 eV off (root mean square), and 0.19 eV too low on average. The difference between two contacts on one crystal was 0.22 eV off, which is worse than the 0.17 eV of predicting none, though the difference between two semiconductors under one metal did beat that. These compounds, the ordered alloys and interface energies are unchecked. So these values are this method's, and aren't known to be a real contact's.", "properties": {}}, "notes": ["every interface is clean and at 0 K; the search lets the outer 3 to 4 Å of each crystal mix, which for a reactive metal can take up most or all of the contact, as that may be only 11 Å thick", "the search is short and can miss the lowest arrangement, and the barriers have no image lowering or band bending", "the k-mesh is shifted to leave out the zone's centre, so states at a band's very edge aren't sampled; a negative barrier means that the Fermi level lies in the band, and its size is rough", "VASP supplied the band edges' small steps from the k-mesh to the true extrema, and the spin–orbit shift", "the comparison with measurements above has no II–VI crystal; in a separate one, electron barriers on ZnS, ZnTe and CdTe were nearly 0.4 eV too low"], "caution": "Some of these results are doubtful; see the notes after them.", "electron_barrier_eV": 0.99, "hole_barrier_eV": 1.3, "hse06_band_gap_eV": 2.29, "interface_energy_J_per_m2": 1.2, "interface_energy_with_no_reservoir_J_per_m2": 1.87, "values_are": "means over the cells", "cells_without_a_result": 0, "barrier_standard_error_eV": 0.11, "barrier_standard_error_is": "from the difference between a cell's two interfaces", "chemical_potentials_against_the_elements_eV": {"Zn": -0.85, "Se": -0.85, "Nb": -0.69, "Ga": -0.23}, "cells": [{"contact_face": "(001)", "contact_strains_percent": [5.7, -0.3], "area_angstrom2": 90.8, "formula": "Ga65Nb18Se52Zn44", "electron_barrier_eV": 0.9, "hole_barrier_eV": 1.39, "interface_energy_J_per_m2": 1.23, "rough_electron_barriers_at_the_semiconductors_upper_and_lower_faces_from_the_field_in_its_middle_eV": [0.78, 1.01], "k_mesh": [4, 2, 1], "largest_force_eV_per_angstrom": 0.084, "relaxation_settled": true, "thickest_mixed_layer_angstrom": 0.0, "contact_atoms": 83, "contact_atoms_over_3.6_angstrom_from_the_semiconductors": 60, "structure_from_the_learned_potential": {"lattice_angstrom": [[8.015, 0.0, 0.0], [0.0, 11.334, 0.0], [-3.998, 1.315, 40.944]], "species": ["Ga", "Ga", "Ga", "Ga", "Ga", "Ga", "Nb", "Nb", "Nb", "Nb", "Nb", "Nb", "Ga", "Ga", "Ga", "Ga", "Ga", "Ga", "Ga", "Ga", "Ga", "Ga", "Ga", "Se", "Se", "Se", "Se", "Se", "Se", "Se", "Se", "Zn", "Zn", "Zn", "Zn", "Zn", "Zn", "Zn", "Zn", "Se", "Se", "Se", "Se", "Se", "Se", "Se", "Se", "Zn", "Zn", "Zn", "Zn", "Se", "Se", "Se", "Se", "Zn", "Zn", "Zn", "Zn", "Se", "Se", "Se", "Se", "Zn", "Zn", "Zn", "Zn", "Se", "Se", "Se", "Se", "Zn", "Zn", "Zn", "Zn", "Se", "Se", "Se", "Se", "Zn", "Zn", "Zn", "Zn", "Se", "Se", "Se", "Se", "Zn", "Zn", "Zn", "Zn", "Se", "Se", "Se", "Se", "Zn", "Zn", "Zn", "Zn", "Se", "Se", "Se", "Se", "Zn", "Zn", "Zn", "Zn", "Zn", "Zn", "Zn", "Zn", "Se", "Se", "Se", "Se", "Se", "Se", "Se", "Se", "Ga", "Ga", "Ga", "Ga", "Ga", "Ga", "Ga", "Ga", "Ga", "Ga", "Ga", "Ga", "Nb", "Nb", "Nb", "Nb", "Nb", "Nb", "Ga", "Ga", "Ga", "Ga", "Ga", "Ga", "Ga", "Ga", "Ga", "Ga", "Ga", "Ga", "Ga", "Ga", "Ga", "Ga", "Ga", "Ga", "Nb", "Nb", "Nb", "Nb", "Nb", "Nb", "Ga", "Ga", "Ga", "Ga", "Ga", "Ga", "Ga", "Ga", "Ga", "Ga", "Ga", "Ga", "Ga", "Ga", "Ga", "Ga", "Ga", "Ga"], "cartesian_positions_angstrom": [[8.013, 7.29, -16.039], [4.005, 7.287, -16.013], [4.006, 3.579, -15.921], [4.006, 11.018, -15.92], [8.014, 11.13, -15.824], [8.013, 3.466, -15.8], [6.026, 9.174, -15.84], [1.985, 9.174, -15.841], [1.983, 5.405, -15.844], [6.024, 5.406, -15.844], [2.075, 1.64, -15.777], [5.936, 1.638, -15.776], [4.01, 9.008, -13.86], [4.007, 5.536, -13.85], [1.866, 11.13, -13.784], [8.013, 5.715, -13.789], [6.133, 11.124, -13.786], [8.021, 8.799, -13.767], [4.006, 1.635, -13.777], [6.115, 3.482, -13.737], [1.889, 3.48, -13.738], [5.919, 7.284, -13.59], [2.096, 7.282, -13.591], [3.996, 10.874, -12.187], [8.005, 10.658, -12.138], [4.0, 3.694, -12.129], [8.01, 3.942, -12.037], [6.022, 7.115, -10.219], [1.992, 7.116, -10.22], [1.996, 1.563, -10.04], [6.015, 1.562, -10.04], [-0.001, 5.748, -9.929], [4.005, 5.93, -9.71], [8.014, 0.29, -9.665], [4.006, 0.322, -9.627], [6.022, 8.429, -8.104], [1.991, 8.429, -8.104], [1.989, 2.842, -8.016], [6.026, 2.842, -8.016], [8.014, 4.274, -8.004], [4.006, 9.859, -8.019], [4.007, 4.255, -7.994], [8.013, 9.868, -8.01], [6.011, 7.084, -6.011], [6.011, 1.417, -6.011], [2.004, 7.084, -6.011], [2.004, 1.417, -6.011], [0.0, 0.0, -6.011], [0.0, 5.667, -6.011], [4.007, 0.0, -6.011], [4.007, 5.667, -6.011], [0.0, 9.918, -4.007], [0.0, 4.25, -4.007], [4.007, 9.918, -4.007], [4.007, 4.25, -4.007], [2.004, 2.834, -4.007], [2.004, 8.501, -4.007], [6.011, 2.834, -4.007], [6.011, 8.501, -4.007], [2.004, 1.417, -2.004], [2.004, 7.084, -2.004], [6.011, 1.417, -2.004], [6.011, 7.084, -2.004], [4.007, 5.667, -2.004], [4.007, 0.0, -2.004], [0.0, 5.667, -2.004], [0.0, 0.0, -2.004], [4.007, 4.25, 0.0], [4.007, 9.918, 0.0], [0.0, 4.25, 0.0], [0.0, 9.918, 0.0], [6.011, 8.501, 0.0], [6.011, 2.834, 0.0], [2.004, 8.501, 0.0], [2.004, 2.834, 0.0], [6.011, 7.084, 2.004], [6.011, 1.417, 2.004], [2.004, 7.084, 2.004], [2.004, 1.417, 2.004], [0.0, 0.0, 2.004], [0.0, 5.667, 2.004], [4.007, 0.0, 2.004], [4.007, 5.667, 2.004], [0.0, 9.918, 4.007], [0.0, 4.25, 4.007], [4.007, 9.918, 4.007], [4.007, 4.25, 4.007], [2.004, 2.834, 4.007], [2.004, 8.501, 4.007], [6.011, 2.834, 4.007], [6.011, 8.501, 4.007], [2.004, 1.417, 6.011], [2.004, 7.084, 6.011], [6.011, 1.417, 6.011], [6.011, 7.084, 6.011], [4.007, 5.667, 6.011], [4.007, 0.0, 6.011], [0.0, 5.667, 6.011], [0.0, 0.0, 6.011], [8.014, 9.864, 7.985], [8.014, 4.242, 8.008], [4.007, 9.886, 8.008], [4.006, 4.242, 8.022], [1.999, 2.819, 8.051], [6.014, 2.819, 8.051], [6.005, 8.44, 8.086], [2.01, 8.44, 8.087], [8.014, 0.369, 9.491], [4.006, 0.399, 9.535], [8.015, 5.996, 9.644], [4.006, 6.006, 9.661], [1.978, 1.522, 10.117], [6.036, 1.521, 10.116], [6.02, 7.179, 10.184], [1.995, 7.181, 10.185], [4.012, 4.823, 12.78], [8.021, 4.793, 12.775], [4.017, 8.671, 12.818], [4.015, 1.018, 12.879], [0.005, 10.512, 13.944], [6.174, 8.698, 14.358], [1.857, 8.703, 14.357], [0.013, 6.882, 14.366], [6.169, 0.966, 14.394], [6.024, 4.834, 14.464], [2.008, 4.831, 14.467], [1.861, 0.964, 14.392], [0.011, 2.775, 14.404], [4.018, 6.78, 14.514], [4.018, 2.904, 14.557], [4.017, 10.489, 14.617], [2.01, 6.727, 16.432], [6.032, 6.728, 16.431], [6.036, 2.941, 16.45], [2.006, 2.94, 16.454], [6.004, 10.496, 16.524], [2.039, 10.497, 16.528], [0.016, 4.836, 16.56], [4.022, 8.598, 16.636], [4.023, 1.062, 16.641], [0.017, 8.663, 16.633], [0.016, 0.999, 16.654], [4.022, 4.835, 16.704], [2.014, 1.056, 18.684], [2.013, 8.614, 18.668], [1.987, 4.825, 18.651], [6.018, 1.056, 18.682], [6.018, 8.614, 18.668], [6.044, 4.825, 18.652], [4.014, 2.936, 18.678], [4.016, 10.501, 18.675], [4.015, 6.726, 18.665], [0.007, 2.944, 18.666], [0.008, 10.498, 18.684], [0.007, 6.719, 18.645], [0.01, 4.833, 20.791], [0.01, 1.06, 20.813], [0.01, 8.607, 20.792], [4.018, 4.823, 20.803], [4.018, 1.073, 20.821], [4.017, 8.606, 20.797], [2.012, 2.946, 20.849], [2.022, 10.506, 20.828], [2.017, 6.713, 20.806], [6.027, 2.946, 20.85], [6.018, 10.506, 20.827], [6.022, 6.713, 20.806], [0.005, 2.948, 22.977], [0.006, 10.511, 22.941], [0.006, 6.704, 22.932], [4.013, 2.949, 23.004], [4.014, 10.543, 22.962], [4.013, 6.674, 22.953], [2.018, 4.837, 22.981], [2.013, 1.058, 22.986], [2.017, 8.604, 22.916], [6.009, 4.836, 22.982], [6.014, 1.058, 22.987], [6.011, 8.604, 22.916]]}, "structure_relaxed_in_r2scan": {"lattice_angstrom": [[8.015, 0.0, 0.0], [0.0, 11.334, 0.0], [-4.001, 1.333, 41.05]], "species": ["Ga", "Ga", "Ga", "Ga", "Ga", "Ga", "Nb", "Nb", "Nb", "Nb", "Nb", "Nb", "Ga", "Ga", "Ga", "Ga", "Ga", "Ga", "Ga", "Ga", "Ga", "Ga", "Ga", "Se", "Se", "Se", "Se", "Se", "Se", "Se", "Se", "Zn", "Zn", "Zn", "Zn", "Zn", "Zn", "Zn", "Zn", "Se", "Se", "Se", "Se", "Se", "Se", "Se", "Se", "Zn", "Zn", "Zn", "Zn", "Se", "Se", "Se", "Se", "Zn", "Zn", "Zn", "Zn", "Se", "Se", "Se", "Se", "Zn", "Zn", "Zn", "Zn", "Se", "Se", "Se", "Se", "Zn", "Zn", "Zn", "Zn", "Se", "Se", "Se", "Se", "Zn", "Zn", "Zn", "Zn", "Se", "Se", "Se", "Se", "Zn", "Zn", "Zn", "Zn", "Se", "Se", "Se", "Se", "Zn", "Zn", "Zn", "Zn", "Se", "Se", "Se", "Se", "Zn", "Zn", "Zn", "Zn", "Zn", "Zn", "Zn", "Zn", "Se", "Se", "Se", "Se", "Se", "Se", "Se", "Se", "Ga", "Ga", "Ga", "Ga", "Ga", "Ga", "Ga", "Ga", "Ga", "Ga", "Ga", "Ga", "Nb", "Nb", "Nb", "Nb", "Nb", "Nb", "Ga", "Ga", "Ga", "Ga", "Ga", "Ga", "Ga", "Ga", "Ga", "Ga", "Ga", "Ga", "Ga", "Ga", "Ga", "Ga", "Ga", "Ga", "Nb", "Nb", "Nb", "Nb", "Nb", "Nb", "Ga", "Ga", "Ga", "Ga", "Ga", "Ga", "Ga", "Ga", "Ga", "Ga", "Ga", "Ga", "Ga", "Ga", "Ga", "Ga", "Ga", "Ga"], "cartesian_positions_angstrom": [[8.016, 7.259, -16.153], [4.008, 7.256, -16.133], [4.008, 3.561, -15.957], [4.008, 10.976, -15.96], [8.016, 11.117, -15.873], [8.016, 3.416, -15.834], [6.046, 9.127, -15.88], [1.972, 9.126, -15.879], [1.972, 5.391, -15.887], [6.044, 5.391, -15.887], [2.084, 1.61, -15.827], [5.933, 1.61, -15.828], [4.011, 8.977, -13.876], [4.009, 5.514, -13.852], [1.856, 11.122, -13.842], [8.017, 5.691, -13.806], [6.159, 11.121, -13.846], [8.017, 8.772, -13.796], [4.01, 1.599, -13.835], [6.142, 3.413, -13.79], [1.874, 3.412, -13.789], [5.942, 7.248, -13.732], [2.078, 7.248, -13.732], [4.002, 10.807, -12.216], [8.012, 10.644, -12.19], [4.007, 3.72, -12.15], [8.014, 3.9, -12.102], [6.014, 7.139, -10.23], [2.0, 7.139, -10.23], [1.999, 1.539, -10.038], [6.015, 1.539, -10.038], [-0.0, 5.852, -9.82], [4.007, 5.95, -9.693], [8.014, 0.286, -9.636], [4.007, 0.315, -9.591], [6.02, 8.42, -8.113], [1.995, 8.42, -8.113], [1.993, 2.84, -8.026], [6.021, 2.84, -8.026], [8.014, 4.266, -8.0], [4.007, 9.85, -7.999], [4.007, 4.254, -7.993], [8.014, 9.858, -7.998], [6.011, 7.084, -6.011], [6.011, 1.417, -6.011], [2.004, 7.084, -6.011], [2.004, 1.417, -6.011], [0.0, 0.0, -6.011], [0.0, 5.667, -6.011], [4.007, 0.0, -6.011], [4.007, 5.667, -6.011], [0.0, 9.918, -4.007], [0.0, 4.25, -4.007], [4.007, 9.918, -4.007], [4.007, 4.25, -4.007], [2.004, 2.834, -4.007], [2.004, 8.501, -4.007], [6.011, 2.834, -4.007], [6.011, 8.501, -4.007], [2.004, 1.417, -2.004], [2.004, 7.084, -2.004], [6.011, 1.417, -2.004], [6.011, 7.084, -2.004], [4.007, 5.667, -2.004], [4.007, 0.0, -2.004], [0.0, 5.667, -2.004], [0.0, 0.0, -2.004], [4.007, 4.25, 0.0], [4.007, 9.918, 0.0], [0.0, 4.25, 0.0], [0.0, 9.918, 0.0], [6.011, 8.501, 0.0], [6.011, 2.834, 0.0], [2.004, 8.501, 0.0], [2.004, 2.834, 0.0], [6.011, 7.084, 2.004], [6.011, 1.417, 2.004], [2.004, 7.084, 2.004], [2.004, 1.417, 2.004], [0.0, 0.0, 2.004], [0.0, 5.667, 2.004], [4.007, 0.0, 2.004], [4.007, 5.667, 2.004], [0.0, 9.918, 4.007], [0.0, 4.25, 4.007], [4.007, 9.918, 4.007], [4.007, 4.25, 4.007], [2.004, 2.834, 4.007], [2.004, 8.501, 4.007], [6.011, 2.834, 4.007], [6.011, 8.501, 4.007], [2.004, 1.417, 6.011], [2.004, 7.084, 6.011], [6.011, 1.417, 6.011], [6.011, 7.084, 6.011], [4.007, 5.667, 6.011], [4.007, 0.0, 6.011], [0.0, 5.667, 6.011], [0.0, 0.0, 6.011], [8.015, 9.885, 8.01], [8.015, 4.233, 7.992], [4.008, 9.89, 8.009], [4.008, 4.229, 8.011], [1.992, 2.807, 8.05], [6.023, 2.807, 8.05], [6.014, 8.451, 8.087], [2.001, 8.451, 8.087], [8.015, 0.318, 9.632], [4.008, 0.398, 9.548], [8.016, 5.99, 9.616], [4.008, 6.009, 9.624], [1.985, 1.538, 10.118], [6.03, 1.538, 10.118], [6.023, 7.171, 10.163], [1.993, 7.171, 10.163], [4.012, 4.809, 12.786], [8.019, 4.791, 12.751], [4.01, 8.637, 12.818], [4.009, 1.01, 12.889], [0.002, 10.426, 12.854], [6.283, 8.86, 14.192], [1.742, 8.864, 14.192], [0.009, 6.897, 14.348], [6.29, 0.783, 14.234], [6.033, 4.812, 14.498], [1.996, 4.812, 14.5], [1.738, 0.782, 14.239], [0.009, 2.712, 14.342], [4.014, 6.795, 14.503], [4.015, 2.851, 14.544], [4.014, 10.47, 14.554], [1.976, 6.71, 16.476], [6.053, 6.71, 16.474], [6.051, 2.926, 16.496], [1.979, 2.927, 16.499], [5.959, 10.484, 16.552], [2.069, 10.485, 16.552], [0.007, 4.816, 16.552], [4.014, 8.568, 16.536], [4.014, 1.061, 16.541], [0.007, 8.686, 16.507], [0.006, 0.952, 16.543], [4.015, 4.82, 16.688], [2.003, 1.036, 18.669], [1.999, 8.607, 18.658], [1.985, 4.808, 18.65], [6.026, 1.036, 18.669], [6.029, 8.607, 18.657], [6.044, 4.807, 18.649], [4.014, 2.918, 18.699], [4.014, 10.489, 18.668], [4.014, 6.717, 18.689], [0.007, 2.908, 18.689], [0.007, 10.487, 18.681], [0.007, 6.722, 18.673], [0.007, 4.81, 20.843], [0.007, 1.055, 20.87], [0.007, 8.587, 20.856], [4.014, 4.809, 20.839], [4.014, 1.059, 20.85], [4.014, 8.586, 20.838], [2.007, 2.933, 20.839], [2.015, 10.494, 20.789], [2.01, 6.694, 20.782], [6.022, 2.933, 20.839], [6.013, 10.494, 20.789], [6.018, 6.694, 20.782], [0.007, 2.939, 23.023], [0.007, 10.499, 22.938], [0.007, 6.679, 22.936], [4.014, 2.936, 23.012], [4.014, 10.53, 22.95], [4.014, 6.658, 22.952], [2.027, 4.829, 23.014], [2.018, 1.036, 23.013], [2.016, 8.588, 22.94], [6.001, 4.829, 23.014], [6.011, 1.036, 23.014], [6.012, 8.588, 22.94]]}}, {"contact_face": "(001)", "contact_strains_percent": [5.7, -0.3], "area_angstrom2": 90.8, "formula": "Ga67Nb19Se52Zn45", "electron_barrier_eV": 1.02, "hole_barrier_eV": 1.27, "interface_energy_J_per_m2": 1.2, "rough_electron_barriers_at_the_semiconductors_upper_and_lower_faces_from_the_field_in_its_middle_eV": [0.84, 1.19], "depth_of_the_deepest_atom_whose_bonding_differs_from_the_bulks_angstrom": 3.9, "k_mesh": [6, 2, 1], "largest_force_eV_per_angstrom": 0.127, "relaxation_settled": true, "thickest_mixed_layer_angstrom": 0.2, "contact_atoms": 86, "contact_atoms_over_3.6_angstrom_from_the_semiconductors": 63, "structure_from_the_learned_potential": {"lattice_angstrom": [[0.0, 5.667, 0.0], [-16.029, 0.0, 0.0], [-5.596, -0.671, 41.2]], "species": ["Nb", "Ga", "Ga", "Nb", "Ga", "Ga", "Nb", "Ga", "Nb", "Nb", "Ga", "Nb", "Ga", "Ga", "Ga", "Ga", "Ga", "Ga", "Ga", "Ga", "Ga", "Ga", "Ga", "Se", "Zn", "Ga", "Se", "Ga", "Se", "Se", "Se", "Se", "Zn", "Se", "Se", "Zn", "Zn", "Zn", "Zn", "Zn", "Zn", "Se", "Se", "Se", "Se", "Se", "Se", "Se", "Se", "Zn", "Zn", "Zn", "Zn", "Se", "Se", "Se", "Se", "Zn", "Zn", "Zn", "Zn", "Se", "Se", "Se", "Se", "Zn", "Zn", "Zn", "Zn", "Se", "Se", "Se", "Se", "Zn", "Zn", "Zn", "Zn", "Se", "Se", "Se", "Se", "Zn", "Zn", "Zn", "Zn", "Se", "Se", "Se", "Se", "Zn", "Zn", "Zn", "Zn", "Se", "Se", "Se", "Se", "Zn", "Zn", "Zn", "Zn", "Se", "Se", "Se", "Se", "Zn", "Zn", "Zn", "Zn", "Zn", "Zn", "Zn", "Se", "Zn", "Se", "Se", "Se", "Se", "Se", "Zn", "Nb", "Se", "Se", "Ga", "Ga", "Ga", "Ga", "Ga", "Ga", "Ga", "Ga", "Ga", "Ga", "Ga", "Ga", "Nb", "Nb", "Nb", "Nb", "Nb", "Nb", "Ga", "Ga", "Ga", "Ga", "Ga", "Ga", "Ga", "Ga", "Ga", "Ga", "Ga", "Ga", "Ga", "Ga", "Ga", "Ga", "Ga", "Ga", "Nb", "Nb", "Nb", "Nb", "Nb", "Nb", "Ga", "Ga", "Ga", "Ga", "Ga", "Ga", "Ga", "Ga", "Ga", "Ga", "Ga", "Ga", "Ga", "Ga", "Ga", "Ga", "Ga", "Ga"], "cartesian_positions_angstrom": [[-12.668, 3.103, -16.438], [-1.965, 0.544, -16.469], [-10.02, 3.038, -16.397], [-15.352, 0.387, -16.4], [-7.381, 0.376, -16.308], [-4.65, 3.225, -16.083], [-2.006, 3.355, -16.378], [-12.738, 0.208, -16.157], [-7.349, 3.213, -16.351], [-10.033, 0.228, -16.347], [-15.347, 3.238, -16.002], [-4.668, 0.417, -16.163], [-0.63, 5.012, -14.346], [-14.19, 1.501, -14.3], [-11.446, 1.68, -14.33], [-11.478, 4.42, -14.344], [-6.1, 4.685, -14.322], [-2.85, 1.763, -14.301], [-8.774, 1.734, -14.219], [-8.82, 4.437, -14.265], [-3.198, 4.784, -14.227], [-6.065, 1.807, -14.204], [-14.032, 2.634, -12.145], [-7.415, 4.758, -12.197], [-10.445, 2.253, -12.108], [-2.127, 2.506, -12.044], [-0.1, 4.07, -12.026], [-5.944, 2.723, -11.938], [-12.12, 4.217, -11.93], [-3.861, 4.263, -11.816], [-9.872, 1.333, -10.031], [-14.046, 1.386, -10.015], [0.006, 5.595, -10.016], [-6.129, 1.453, -9.932], [-1.973, 1.375, -9.912], [-11.894, 5.768, -9.895], [-4.118, 0.169, -9.839], [-9.879, 2.851, -8.05], [-13.987, 2.85, -7.977], [-6.161, 2.924, -7.948], [-2.023, 2.905, -7.93], [-8.029, 4.386, -8.09], [-12.0, 4.228, -8.018], [-16.012, 4.235, -8.017], [-4.034, 4.254, -7.999], [-14.025, 1.417, -6.011], [-10.018, 1.417, -6.011], [-6.011, 1.417, -6.011], [-2.004, 1.417, -6.011], [-12.022, 0.0, -6.011], [-8.014, 0.0, -6.011], [-4.007, 0.0, -6.011], [0.0, 0.0, -6.011], [-12.022, 4.25, -4.007], [-8.014, 4.25, -4.007], [-4.007, 4.25, -4.007], [0.0, 4.25, -4.007], [-10.018, 2.834, -4.007], [-6.011, 2.834, -4.007], [-2.004, 2.834, -4.007], [-14.025, 2.834, -4.007], [-10.018, 1.417, -2.004], [-6.011, 1.417, -2.004], [-2.004, 1.417, -2.004], [-14.025, 1.417, -2.004], [-8.014, 0.0, -2.004], [-4.007, 0.0, -2.004], [0.0, 0.0, -2.004], [-12.022, 0.0, -2.004], [-8.014, 4.25, 0.0], [-4.007, 4.25, 0.0], [0.0, 4.25, 0.0], [-12.022, 4.25, 0.0], [-6.011, 2.834, 0.0], [-2.004, 2.834, 0.0], [-14.025, 2.834, 0.0], [-10.018, 2.834, 0.0], [-6.011, 1.417, 2.004], [-2.004, 1.417, 2.004], [-14.025, 1.417, 2.004], [-10.018, 1.417, 2.004], [-4.007, 0.0, 2.004], [0.0, 0.0, 2.004], [-12.022, 0.0, 2.004], [-8.014, 0.0, 2.004], [-4.007, 4.25, 4.007], [0.0, 4.25, 4.007], [-12.022, 4.25, 4.007], [-8.014, 4.25, 4.007], [-2.004, 2.834, 4.007], [-14.025, 2.834, 4.007], [-10.018, 2.834, 4.007], [-6.011, 2.834, 4.007], [-2.004, 1.417, 6.011], [-14.025, 1.417, 6.011], [-10.018, 1.417, 6.011], [-6.011, 1.417, 6.011], [0.0, 0.0, 6.011], [-12.022, 0.0, 6.011], [-8.014, 0.0, 6.011], [-4.007, 0.0, 6.011], [-3.977, 4.177, 7.924], [-12.035, 4.22, 8.017], [-16.023, 4.274, 8.031], [-8.034, 4.255, 8.064], [-6.027, 2.865, 7.989], [-1.931, 2.807, 8.025], [-14.072, 2.787, 8.058], [-10.026, 2.78, 8.079], [-12.04, 0.332, 9.64], [-3.962, 5.762, 9.703], [-8.138, 0.192, 9.886], [-5.996, 1.403, 9.975], [-15.922, 5.679, 10.054], [-1.968, 1.407, 10.086], [-14.041, 1.526, 10.122], [-10.056, 1.559, 10.204], [-4.021, 4.246, 11.659], [-15.954, 3.875, 11.837], [-5.233, 2.202, 12.156], [-2.134, 2.667, 12.438], [-7.856, 5.147, 12.54], [-12.676, 5.275, 12.595], [-3.575, 1.071, 14.004], [-0.821, 1.088, 14.067], [-14.292, 3.924, 14.128], [-14.314, 1.215, 14.143], [-3.603, 4.059, 14.216], [-6.254, 1.191, 14.187], [-6.266, 3.86, 14.191], [-9.027, 1.139, 14.22], [-11.484, 1.164, 14.248], [-0.907, 4.139, 14.24], [-11.496, 3.829, 14.282], [-9.054, 3.774, 14.271], [-4.905, 5.417, 16.099], [-12.936, 2.508, 16.209], [-15.578, 5.363, 16.179], [-2.255, 2.58, 16.234], [-7.623, 2.464, 16.241], [-10.251, 5.343, 16.349], [-12.912, 5.357, 16.23], [-7.598, 5.31, 16.251], [-2.231, 5.448, 16.326], [-4.917, 2.54, 16.35], [-15.632, 2.523, 16.35], [-10.277, 2.498, 16.626], [-14.262, 1.102, 18.412], [-11.622, 3.98, 18.471], [-3.581, 1.14, 18.394], [-0.916, 3.946, 18.395], [-8.911, 1.06, 18.479], [-6.261, 3.949, 18.399], [-14.266, 3.953, 18.402], [-11.624, 1.055, 18.477], [-3.578, 3.955, 18.398], [-0.918, 1.147, 18.405], [-8.912, 3.987, 18.473], [-6.26, 1.099, 18.405], [-2.25, 5.366, 20.505], [-15.606, 2.52, 20.519], [-7.588, 5.376, 20.553], [-4.923, 2.533, 20.505], [-12.934, 5.37, 20.574], [-10.27, 2.54, 20.6], [-15.61, 5.354, 20.566], [-12.939, 2.536, 20.593], [-4.916, 5.368, 20.606], [-2.253, 2.534, 20.607], [-10.262, 5.375, 20.703], [-7.591, 2.544, 20.584], [-0.939, 1.036, 22.687], [-14.282, 3.933, 22.699], [-6.218, 1.211, 22.715], [-3.594, 3.907, 22.727], [-11.6, 1.144, 22.765], [-8.922, 3.975, 22.739], [-0.936, 3.926, 22.69], [-14.283, 1.081, 22.687], [-6.229, 3.954, 22.687], [-3.583, 1.095, 22.7], [-11.597, 3.936, 22.765], [-8.933, 1.208, 22.749]]}, "structure_relaxed_in_r2scan": {"lattice_angstrom": [[0.0, 5.667, 0.0], [-16.029, 0.0, 0.0], [-5.444, -0.632, 41.274]], "species": ["Nb", "Ga", "Ga", "Nb", "Ga", "Ga", "Nb", "Ga", "Nb", "Nb", "Ga", "Nb", "Ga", "Ga", "Ga", "Ga", "Ga", "Ga", "Ga", "Ga", "Ga", "Ga", "Ga", "Se", "Zn", "Ga", "Se", "Ga", "Se", "Se", "Se", "Se", "Zn", "Se", "Se", "Zn", "Zn", "Zn", "Zn", "Zn", "Zn", "Se", "Se", "Se", "Se", "Se", "Se", "Se", "Se", "Zn", "Zn", "Zn", "Zn", "Se", "Se", "Se", "Se", "Zn", "Zn", "Zn", "Zn", "Se", "Se", "Se", "Se", "Zn", "Zn", "Zn", "Zn", "Se", "Se", "Se", "Se", "Zn", "Zn", "Zn", "Zn", "Se", "Se", "Se", "Se", "Zn", "Zn", "Zn", "Zn", "Se", "Se", "Se", "Se", "Zn", "Zn", "Zn", "Zn", "Se", "Se", "Se", "Se", "Zn", "Zn", "Zn", "Zn", "Se", "Se", "Se", "Se", "Zn", "Zn", "Zn", "Zn", "Zn", "Zn", "Zn", "Se", "Zn", "Se", "Se", "Se", "Se", "Se", "Zn", "Nb", "Se", "Se", "Ga", "Ga", "Ga", "Ga", "Ga", "Ga", "Ga", "Ga", "Ga", "Ga", "Ga", "Ga", "Nb", "Nb", "Nb", "Nb", "Nb", "Nb", "Ga", "Ga", "Ga", "Ga", "Ga", "Ga", "Ga", "Ga", "Ga", "Ga", "Ga", "Ga", "Ga", "Ga", "Ga", "Ga", "Ga", "Ga", "Nb", "Nb", "Nb", "Nb", "Nb", "Nb", "Ga", "Ga", "Ga", "Ga", "Ga", "Ga", "Ga", "Ga", "Ga", "Ga", "Ga", "Ga", "Ga", "Ga", "Ga", "Ga", "Ga", "Ga"], "cartesian_positions_angstrom": [[-12.819, 3.077, -16.398], [-2.282, 0.507, -16.365], [-10.184, 2.986, -16.326], [-15.606, 0.464, -16.325], [-7.619, 0.311, -16.266], [-4.755, 3.059, -15.884], [-2.136, 3.31, -16.353], [-12.962, 0.212, -16.08], [-7.526, 3.13, -16.405], [-10.242, 0.192, -16.319], [-15.462, 3.318, -15.871], [-4.949, 0.268, -16.327], [-0.871, 4.871, -14.273], [-14.272, 1.647, -14.251], [-11.579, 1.584, -14.24], [-11.634, 4.38, -14.316], [-6.26, 4.624, -14.355], [-1.203, 1.767, -14.265], [-8.878, 1.635, -14.206], [-8.958, 4.324, -14.265], [-3.402, 4.903, -14.252], [-6.255, 1.681, -14.222], [-14.087, 2.723, -12.098], [-7.462, 4.635, -12.211], [-10.563, 2.231, -12.072], [-1.787, 2.559, -12.014], [-0.017, 4.335, -11.931], [-6.011, 2.591, -11.984], [-12.133, 4.233, -11.908], [-3.821, 4.033, -11.922], [-9.831, 1.324, -10.034], [-14.001, 1.461, -9.975], [0.038, 5.732, -9.884], [-6.08, 1.357, -9.959], [-1.994, 1.389, -9.902], [-11.874, 5.803, -9.863], [-4.075, 0.033, -9.955], [-9.859, 2.841, -8.066], [-13.963, 2.89, -7.95], [-6.144, 2.88, -7.994], [-2.04, 2.908, -7.932], [-8.005, 4.364, -8.088], [-11.971, 4.244, -8.007], [-16.011, 4.237, -7.991], [-4.036, 4.251, -8.004], [-14.025, 1.417, -6.011], [-10.018, 1.417, -6.011], [-6.011, 1.417, -6.011], [-2.004, 1.417, -6.011], [-12.022, 0.0, -6.011], [-8.014, 0.0, -6.011], [-4.007, 0.0, -6.011], [0.0, 0.0, -6.011], [-12.022, 4.25, -4.007], [-8.014, 4.25, -4.007], [-4.007, 4.25, -4.007], [0.0, 4.25, -4.007], [-10.018, 2.834, -4.007], [-6.011, 2.834, -4.007], [-2.004, 2.834, -4.007], [-14.025, 2.834, -4.007], [-10.018, 1.417, -2.004], [-6.011, 1.417, -2.004], [-2.004, 1.417, -2.004], [-14.025, 1.417, -2.004], [-8.014, 0.0, -2.004], [-4.007, 0.0, -2.004], [0.0, 0.0, -2.004], [-12.022, 0.0, -2.004], [-8.014, 4.25, 0.0], [-4.007, 4.25, 0.0], [0.0, 4.25, 0.0], [-12.022, 4.25, 0.0], [-6.011, 2.834, 0.0], [-2.004, 2.834, 0.0], [-14.025, 2.834, 0.0], [-10.018, 2.834, 0.0], [-6.011, 1.417, 2.004], [-2.004, 1.417, 2.004], [-14.025, 1.417, 2.004], [-10.018, 1.417, 2.004], [-4.007, 0.0, 2.004], [0.0, 0.0, 2.004], [-12.022, 0.0, 2.004], [-8.014, 0.0, 2.004], [-4.007, 4.25, 4.007], [0.0, 4.25, 4.007], [-12.022, 4.25, 4.007], [-8.014, 4.25, 4.007], [-2.004, 2.834, 4.007], [-14.025, 2.834, 4.007], [-10.018, 2.834, 4.007], [-6.011, 2.834, 4.007], [-2.004, 1.417, 6.011], [-14.025, 1.417, 6.011], [-10.018, 1.417, 6.011], [-6.011, 1.417, 6.011], [0.0, 0.0, 6.011], [-12.022, 0.0, 6.011], [-8.014, 0.0, 6.011], [-4.007, 0.0, 6.011], [-3.94, 4.172, 7.923], [-12.01, 4.223, 8.009], [-16.01, 4.278, 8.009], [-8.007, 4.233, 8.045], [-5.981, 2.854, 8.013], [-1.9, 2.795, 8.033], [-14.058, 2.801, 8.051], [-10.016, 2.779, 8.077], [-12.017, 0.341, 9.622], [-3.885, 5.717, 9.743], [-8.103, 0.225, 9.797], [-5.95, 1.359, 9.975], [-15.881, 5.689, 10.037], [-1.935, 1.431, 10.1], [-14.002, 1.543, 10.104], [-10.023, 1.554, 10.187], [-4.199, 4.254, 11.754], [-15.902, 3.922, 11.8], [-5.062, 2.024, 12.158], [-2.144, 2.737, 12.465], [-7.88, 5.231, 12.642], [-12.651, 5.353, 12.631], [-3.584, 1.096, 14.024], [-0.879, 1.13, 14.087], [-14.407, 3.952, 14.104], [-14.402, 1.234, 14.179], [-3.585, 4.11, 14.249], [-6.261, 1.226, 14.258], [-6.299, 3.882, 14.269], [-9.04, 1.135, 14.322], [-11.547, 1.2, 14.284], [-0.968, 4.126, 14.256], [-11.576, 3.831, 14.286], [-9.084, 3.796, 14.33], [-4.962, 5.373, 16.174], [-13.002, 2.513, 16.259], [-15.635, 5.332, 16.237], [-2.335, 2.567, 16.344], [-7.675, 2.512, 16.318], [-10.312, 5.338, 16.319], [-12.985, 5.356, 16.265], [-7.639, 5.346, 16.381], [-2.283, 5.435, 16.374], [-4.97, 2.522, 16.476], [-15.69, 2.502, 16.419], [-10.34, 2.51, 16.759], [-14.333, 1.119, 18.484], [-11.698, 3.991, 18.54], [-3.634, 1.138, 18.505], [-0.989, 3.941, 18.48], [-8.952, 1.062, 18.568], [-6.297, 3.964, 18.527], [-14.346, 3.954, 18.474], [-11.696, 1.06, 18.54], [-3.632, 3.975, 18.509], [-0.993, 1.145, 18.482], [-8.955, 3.976, 18.576], [-6.303, 1.112, 18.524], [-2.304, 5.383, 20.596], [-15.66, 2.522, 20.605], [-7.645, 5.364, 20.626], [-4.981, 2.535, 20.595], [-12.997, 5.369, 20.599], [-10.321, 2.517, 20.591], [-15.671, 5.355, 20.663], [-12.992, 2.536, 20.712], [-4.969, 5.372, 20.796], [-2.31, 2.545, 20.72], [-10.321, 5.35, 20.815], [-7.643, 2.534, 20.773], [-0.994, 1.054, 22.786], [-14.339, 3.932, 22.782], [-6.275, 1.204, 22.855], [-3.641, 3.95, 22.855], [-11.644, 1.133, 22.823], [-9.006, 3.922, 22.856], [-0.988, 3.919, 22.783], [-14.336, 1.096, 22.759], [-6.285, 3.973, 22.846], [-3.639, 1.143, 22.848], [-11.652, 3.922, 22.837], [-9.008, 1.167, 22.857]]}}, {"contact_face": "(112)", "contact_strains_percent": [5.7, 4.4], "area_angstrom2": 90.8, "formula": "Ga55Nb18Se60Zn54", "electron_barrier_eV": 1.05, "hole_barrier_eV": 1.24, "interface_energy_J_per_m2": 1.16, "rough_electron_barriers_at_the_semiconductors_upper_and_lower_faces_from_the_field_in_its_middle_eV": [0.78, 1.32], "k_mesh": [6, 2, 1], "largest_force_eV_per_angstrom": 0.103, "relaxation_settled": true, "thickest_mixed_layer_angstrom": 0.0, "contact_atoms": 73, "contact_atoms_over_3.6_angstrom_from_the_semiconductors": 50, "structure_from_the_learned_potential": {"lattice_angstrom": [[0.0, 5.667, 0.0], [-16.029, 0.0, 0.0], [-4.853, 0.57, 43.304]], "species": ["Ga", "Ga", "Ga", "Ga", "Ga", "Ga", "Ga", "Ga", "Nb", "Ga", "Nb", "Nb", "Ga", "Nb", "Ga", "Nb", "Ga", "Ga", "Ga", "Ga", "Nb", "Ga", "Ga", "Ga", "Se", "Se", "Se", "Se", "Se", "Se", "Se", "Zn", "Zn", "Se", "Zn", "Zn", "Zn", "Se", "Zn", "Se", "Se", "Zn", "Se", "Zn", "Zn", "Zn", "Zn", "Zn", "Se", "Se", "Se", "Se", "Se", "Se", "Se", "Se", "Zn", "Zn", "Zn", "Zn", "Se", "Se", "Se", "Se", "Zn", "Zn", "Zn", "Zn", "Se", "Se", "Se", "Se", "Zn", "Zn", "Zn", "Zn", "Se", "Se", "Se", "Se", "Zn", "Zn", "Zn", "Zn", "Se", "Se", "Se", "Se", "Zn", "Zn", "Zn", "Zn", "Se", "Se", "Se", "Se", "Zn", "Zn", "Zn", "Zn", "Se", "Se", "Se", "Se", "Zn", "Zn", "Zn", "Zn", "Se", "Se", "Se", "Se", "Zn", "Zn", "Zn", "Zn", "Zn", "Zn", "Zn", "Se", "Se", "Se", "Zn", "Se", "Zn", "Se", "Zn", "Se", "Se", "Zn", "Zn", "Se", "Se", "Zn", "Zn", "Se", "Se", "Se", "Ga", "Nb", "Ga", "Ga", "Ga", "Nb", "Ga", "Ga", "Ga", "Ga", "Nb", "Ga", "Ga", "Nb", "Nb", "Nb", "Ga", "Ga", "Ga", "Ga", "Ga", "Ga", "Ga", "Ga", "Ga", "Ga", "Ga", "Ga", "Ga", "Ga", "Ga", "Ga", "Ga", "Ga", "Nb", "Nb", "Nb", "Ga", "Ga", "Ga", "Ga", "Ga", "Ga", "Ga", "Ga", "Ga", "Nb", "Nb", "Nb"], "cartesian_positions_angstrom": [[-8.172, 2.943, -18.235], [-2.852, 2.946, -18.249], [-0.143, 4.304, -18.189], [-0.283, 1.47, -18.196], [-5.496, 4.316, -18.162], [-13.489, 2.876, -18.068], [-5.518, 1.487, -18.081], [-10.942, 4.402, -17.978], [-13.531, 5.717, -18.071], [-10.872, 1.548, -17.91], [-8.135, 5.754, -18.016], [-2.835, 5.772, -18.038], [-14.882, 1.52, -16.011], [-6.676, 2.948, -16.06], [-9.069, 1.556, -15.937], [-1.385, 2.936, -16.055], [-9.384, 4.164, -15.901], [-14.763, 4.264, -15.934], [-4.036, 4.265, -15.936], [-3.931, 1.54, -15.834], [-12.094, 2.928, -15.742], [-1.2, 5.57, -15.568], [-6.762, 5.484, -15.477], [-12.152, 5.131, -14.237], [-5.813, 1.544, -14.033], [-10.488, 1.446, -14.018], [-13.668, 1.514, -13.917], [-2.023, 1.61, -13.936], [-8.028, 4.317, -12.231], [-3.999, 4.35, -12.183], [-16.015, 4.373, -12.162], [-9.957, 2.911, -11.919], [-14.122, 2.95, -11.83], [-12.024, 4.26, -11.869], [-5.99, 3.057, -11.816], [-1.99, 3.053, -11.807], [-8.014, 5.595, -10.136], [-6.027, 1.4, -10.038], [-4.004, 5.649, -10.122], [-9.982, 1.411, -10.006], [-2.0, 1.411, -10.006], [-0.006, 5.62, -10.086], [-14.051, 1.413, -9.96], [-12.016, 5.744, -9.934], [-6.002, 2.823, -8.03], [-2.019, 2.833, -8.016], [-9.984, 2.844, -8.007], [-14.048, 2.859, -7.988], [-7.996, 4.265, -8.042], [-4.014, 4.268, -8.043], [-0.019, 4.262, -8.018], [-12.013, 4.243, -7.996], [-14.025, 1.417, -6.011], [-10.018, 1.417, -6.011], [-6.011, 1.417, -6.011], [-2.004, 1.417, -6.011], [-12.022, 0.0, -6.011], [-8.014, 0.0, -6.011], [-4.007, 0.0, -6.011], [0.0, 0.0, -6.011], [-12.022, 4.25, -4.007], [-8.014, 4.25, -4.007], [-4.007, 4.25, -4.007], [0.0, 4.25, -4.007], [-10.018, 2.834, -4.007], [-6.011, 2.834, -4.007], [-2.004, 2.834, -4.007], [-14.025, 2.834, -4.007], [-10.018, 1.417, -2.004], [-6.011, 1.417, -2.004], [-2.004, 1.417, -2.004], [-14.025, 1.417, -2.004], [-8.014, 0.0, -2.004], [-4.007, 0.0, -2.004], [0.0, 0.0, -2.004], [-12.022, 0.0, -2.004], [-8.014, 4.25, 0.0], [-4.007, 4.25, 0.0], [0.0, 4.25, 0.0], [-12.022, 4.25, 0.0], [-6.011, 2.834, 0.0], [-2.004, 2.834, 0.0], [-14.025, 2.834, 0.0], [-10.018, 2.834, 0.0], [-6.011, 1.417, 2.004], [-2.004, 1.417, 2.004], [-14.025, 1.417, 2.004], [-10.018, 1.417, 2.004], [-4.007, 0.0, 2.004], [0.0, 0.0, 2.004], [-12.022, 0.0, 2.004], [-8.014, 0.0, 2.004], [-4.007, 4.25, 4.007], [0.0, 4.25, 4.007], [-12.022, 4.25, 4.007], [-8.014, 4.25, 4.007], [-2.004, 2.834, 4.007], [-14.025, 2.834, 4.007], [-10.018, 2.834, 4.007], [-6.011, 2.834, 4.007], [-2.004, 1.417, 6.011], [-14.025, 1.417, 6.011], [-10.018, 1.417, 6.011], [-6.011, 1.417, 6.011], [0.0, 0.0, 6.011], [-12.022, 0.0, 6.011], [-8.014, 0.0, 6.011], [-4.007, 0.0, 6.011], [-8.003, 4.234, 8.005], [-12.032, 4.25, 8.009], [-0.022, 4.25, 8.032], [-3.989, 4.254, 8.038], [-10.027, 2.85, 7.99], [-14.046, 2.842, 7.992], [-5.971, 2.833, 7.998], [-2.014, 2.8, 8.041], [-8.017, 5.76, 9.907], [-12.012, 5.674, 9.994], [-0.033, 5.674, 10.034], [-5.961, 1.368, 9.98], [-14.035, 1.393, 9.984], [-10.025, 1.437, 10.008], [-3.97, 5.555, 10.133], [-2.032, 1.416, 10.092], [-5.93, 2.938, 11.786], [-8.0, 4.293, 11.888], [-14.03, 2.93, 11.862], [-11.952, 4.176, 11.954], [-0.04, 4.228, 12.038], [-9.927, 2.795, 12.039], [-2.156, 2.906, 12.054], [-4.066, 4.354, 12.25], [-13.874, 1.328, 13.767], [-12.004, 5.446, 13.989], [-15.895, 5.645, 14.0], [-10.034, 1.341, 14.056], [-1.784, 1.587, 14.182], [-6.655, 2.168, 14.211], [-7.42, 4.598, 14.28], [-8.187, 0.732, 16.098], [-3.072, 3.539, 16.123], [-13.925, 3.388, 16.177], [-11.293, 4.728, 16.283], [-13.723, 0.54, 16.331], [-11.144, 1.876, 16.266], [-5.468, 5.021, 16.288], [-5.406, 2.096, 16.333], [-0.354, 4.773, 16.331], [-2.929, 0.648, 16.416], [-0.29, 1.973, 16.378], [-8.836, 3.601, 16.35], [-6.848, 3.539, 18.402], [-12.228, 3.328, 18.457], [-1.511, 3.439, 18.498], [-6.786, 0.699, 18.442], [-9.482, 1.957, 18.433], [-14.893, 4.846, 18.527], [-1.44, 0.596, 18.583], [-12.238, 0.493, 18.556], [-4.129, 4.884, 18.57], [-9.482, 4.954, 18.515], [-4.021, 2.008, 18.617], [-14.776, 1.961, 18.607], [-2.638, 4.83, 20.787], [-7.979, 4.882, 20.699], [-13.376, 4.804, 20.748], [-2.604, 2.068, 20.823], [-7.991, 2.108, 20.663], [-13.344, 2.038, 20.796], [-5.355, 3.484, 20.683], [-10.738, 3.426, 20.66], [-16.068, 3.442, 20.737], [-15.974, 0.608, 20.823], [-5.334, 0.655, 20.755], [-10.64, 0.606, 20.711], [-1.131, 2.011, 23.072], [-6.564, 2.008, 22.901], [-11.829, 1.989, 22.99], [-1.154, 4.905, 23.03], [-6.514, 4.921, 22.931], [-11.849, 4.906, 22.94], [-3.797, 0.613, 22.988], [-9.169, 0.618, 22.991], [-14.545, 0.632, 23.112], [-14.575, 3.462, 22.942], [-3.849, 3.44, 22.943], [-9.223, 3.443, 22.852]]}, "structure_relaxed_in_r2scan": {"lattice_angstrom": [[0.0, 5.667, 0.0], [-16.029, 0.0, 0.0], [-4.879, 0.547, 43.243]], "species": ["Ga", "Ga", "Ga", "Ga", "Ga", "Ga", "Ga", "Ga", "Nb", "Ga", "Nb", "Nb", "Ga", "Nb", "Ga", "Nb", "Ga", "Ga", "Ga", "Ga", "Nb", "Ga", "Ga", "Ga", "Se", "Se", "Se", "Se", "Se", "Se", "Se", "Zn", "Zn", "Se", "Zn", "Zn", "Zn", "Se", "Zn", "Se", "Se", "Zn", "Se", "Zn", "Zn", "Zn", "Zn", "Zn", "Se", "Se", "Se", "Se", "Se", "Se", "Se", "Se", "Zn", "Zn", "Zn", "Zn", "Se", "Se", "Se", "Se", "Zn", "Zn", "Zn", "Zn", "Se", "Se", "Se", "Se", "Zn", "Zn", "Zn", "Zn", "Se", "Se", "Se", "Se", "Zn", "Zn", "Zn", "Zn", "Se", "Se", "Se", "Se", "Zn", "Zn", "Zn", "Zn", "Se", "Se", "Se", "Se", "Zn", "Zn", "Zn", "Zn", "Se", "Se", "Se", "Se", "Zn", "Zn", "Zn", "Zn", "Se", "Se", "Se", "Se", "Zn", "Zn", "Zn", "Zn", "Zn", "Zn", "Zn", "Se", "Se", "Se", "Zn", "Se", "Zn", "Se", "Zn", "Se", "Se", "Zn", "Zn", "Se", "Se", "Zn", "Zn", "Se", "Se", "Se", "Ga", "Nb", "Ga", "Ga", "Ga", "Nb", "Ga", "Ga", "Ga", "Ga", "Nb", "Ga", "Ga", "Nb", "Nb", "Nb", "Ga", "Ga", "Ga", "Ga", "Ga", "Ga", "Ga", "Ga", "Ga", "Ga", "Ga", "Ga", "Ga", "Ga", "Ga", "Ga", "Ga", "Ga", "Nb", "Nb", "Nb", "Ga", "Ga", "Ga", "Ga", "Ga", "Ga", "Ga", "Ga", "Ga", "Nb", "Nb", "Nb"], "cartesian_positions_angstrom": [[-8.112, 2.968, -18.206], [-2.867, 2.928, -18.176], [-0.173, 4.347, -18.135], [-0.271, 1.51, -18.158], [-5.512, 4.353, -18.124], [-13.527, 2.833, -18.03], [-5.498, 1.515, -18.077], [-10.993, 4.455, -17.927], [-13.575, 5.697, -18.056], [-10.864, 1.59, -17.926], [-8.13, 5.783, -18.024], [-2.849, 5.747, -18.027], [-14.899, 1.426, -15.979], [-6.627, 2.939, -16.02], [-9.08, 1.56, -15.943], [-1.371, 2.889, -16.021], [-9.364, 4.162, -15.938], [-14.758, 4.206, -15.953], [-4.07, 4.258, -15.924], [-3.896, 1.494, -15.839], [-12.042, 2.934, -15.756], [-1.236, 5.569, -15.603], [-6.843, 5.502, -15.568], [-12.04, 5.153, -14.213], [-5.793, 1.433, -14.079], [-10.446, 1.486, -14.006], [-13.624, 1.526, -13.949], [-2.137, 1.569, -13.924], [-8.024, 4.324, -12.219], [-4.007, 4.364, -12.167], [-16.03, 4.366, -12.169], [-9.945, 2.936, -11.868], [-14.135, 2.947, -11.848], [-12.027, 4.25, -11.868], [-5.99, 3.111, -11.74], [-2.011, 3.067, -11.791], [-8.018, 5.598, -10.131], [-6.026, 1.398, -10.032], [-3.997, 5.654, -10.112], [-9.988, 1.41, -9.989], [-1.996, 1.414, -10.003], [-0.012, 5.611, -10.093], [-14.059, 1.416, -9.97], [-12.028, 5.748, -9.942], [-6.002, 2.826, -8.025], [-2.019, 2.836, -8.013], [-9.989, 2.853, -8.001], [-14.052, 2.859, -7.994], [-7.998, 4.266, -8.037], [-4.014, 4.268, -8.038], [-0.018, 4.264, -8.018], [-12.018, 4.247, -7.996], [-14.025, 1.417, -6.011], [-10.018, 1.417, -6.011], [-6.011, 1.417, -6.011], [-2.004, 1.417, -6.011], [-12.022, 0.0, -6.011], [-8.014, 0.0, -6.011], [-4.007, 0.0, -6.011], [0.0, 0.0, -6.011], [-12.022, 4.25, -4.007], [-8.014, 4.25, -4.007], [-4.007, 4.25, -4.007], [0.0, 4.25, -4.007], [-10.018, 2.834, -4.007], [-6.011, 2.834, -4.007], [-2.004, 2.834, -4.007], [-14.025, 2.834, -4.007], [-10.018, 1.417, -2.004], [-6.011, 1.417, -2.004], [-2.004, 1.417, -2.004], [-14.025, 1.417, -2.004], [-8.014, 0.0, -2.004], [-4.007, 0.0, -2.004], [0.0, 0.0, -2.004], [-12.022, 0.0, -2.004], [-8.014, 4.25, 0.0], [-4.007, 4.25, 0.0], [0.0, 4.25, 0.0], [-12.022, 4.25, 0.0], [-6.011, 2.834, 0.0], [-2.004, 2.834, 0.0], [-14.025, 2.834, 0.0], [-10.018, 2.834, 0.0], [-6.011, 1.417, 2.004], [-2.004, 1.417, 2.004], [-14.025, 1.417, 2.004], [-10.018, 1.417, 2.004], [-4.007, 0.0, 2.004], [0.0, 0.0, 2.004], [-12.022, 0.0, 2.004], [-8.014, 0.0, 2.004], [-4.007, 4.25, 4.007], [0.0, 4.25, 4.007], [-12.022, 4.25, 4.007], [-8.014, 4.25, 4.007], [-2.004, 2.834, 4.007], [-14.025, 2.834, 4.007], [-10.018, 2.834, 4.007], [-6.011, 2.834, 4.007], [-2.004, 1.417, 6.011], [-14.025, 1.417, 6.011], [-10.018, 1.417, 6.011], [-6.011, 1.417, 6.011], [0.0, 0.0, 6.011], [-12.022, 0.0, 6.011], [-8.014, 0.0, 6.011], [-4.007, 0.0, 6.011], [-7.993, 4.245, 8.014], [-12.017, 4.251, 8.006], [-0.013, 4.253, 8.032], [-3.979, 4.262, 8.039], [-10.01, 2.85, 8.001], [-14.037, 2.847, 7.99], [-5.965, 2.84, 8.0], [-2.008, 2.801, 8.043], [-8.004, 5.759, 9.935], [-11.98, 5.68, 9.992], [-0.02, 5.68, 10.037], [-5.943, 1.375, 9.979], [-14.012, 1.389, 9.97], [-10.003, 1.45, 10.033], [-3.941, 5.562, 10.138], [-2.006, 1.436, 10.101], [-5.909, 2.965, 11.768], [-7.987, 4.311, 11.93], [-14.006, 2.926, 11.842], [-11.934, 4.177, 11.936], [0.011, 4.246, 12.039], [-9.911, 2.788, 12.101], [-2.106, 2.919, 12.093], [-4.03, 4.358, 12.24], [-13.78, 1.384, 13.776], [-11.967, 5.447, 13.971], [-15.791, 5.712, 13.966], [-10.024, 1.35, 14.141], [-1.702, 1.556, 14.162], [-6.629, 2.134, 14.212], [-7.38, 4.508, 14.348], [-8.076, 0.728, 16.12], [-3.093, 3.576, 16.118], [-14.032, 3.358, 16.145], [-11.314, 4.65, 16.233], [-13.736, 0.46, 16.333], [-11.247, 1.905, 16.244], [-5.469, 5.066, 16.302], [-5.386, 2.138, 16.318], [-0.422, 4.894, 16.349], [-2.929, 0.728, 16.472], [-0.378, 2.054, 16.361], [-8.837, 3.596, 16.366], [-6.834, 3.544, 18.392], [-12.238, 3.297, 18.446], [-1.508, 3.456, 18.501], [-6.76, 0.714, 18.434], [-9.535, 1.964, 18.403], [-14.924, 4.825, 18.517], [-1.462, 0.611, 18.588], [-12.255, 0.468, 18.528], [-4.121, 4.876, 18.554], [-9.487, 4.974, 18.484], [-4.06, 2.014, 18.592], [-14.833, 1.948, 18.585], [-2.68, 4.842, 20.767], [-7.999, 4.871, 20.664], [-13.406, 4.81, 20.742], [-2.653, 2.058, 20.795], [-8.019, 2.093, 20.635], [-13.381, 2.023, 20.768], [-5.369, 3.486, 20.659], [-10.726, 3.409, 20.639], [-16.075, 3.435, 20.734], [-16.01, 0.597, 20.805], [-5.339, 0.662, 20.726], [-10.672, 0.579, 20.681], [-1.178, 2.009, 23.024], [-6.569, 2.002, 22.881], [-11.864, 1.987, 22.933], [-1.194, 4.854, 23.003], [-6.523, 4.877, 22.908], [-11.866, 4.885, 22.901], [-3.842, 0.604, 22.96], [-9.183, 0.597, 22.934], [-14.625, 0.62, 23.089], [-14.581, 3.45, 22.944], [-3.889, 3.43, 22.923], [-9.228, 3.425, 22.852]]}}], "notes_on_the_results": {"notes": ["in cells 1, 2 and 3 the two interfaces together are rich in the semiconductor's anions, as the search could choose among a face's endings and add atoms; a real contact with fewer to draw on could have another barrier", "the search could add or remove atoms at the chemical potentials given, as if from a reservoir, and the interface energy includes what that gained; had the two crystals been their only source, with pure elements left over, the same cells would give 1.87 J/m², or less if those elements reacted in turn", "the calculated gap is 0.2 to 0.4 eV narrower than the measured one"]}, "run_times": ["structure search with the learned potential PET-MAD, 3 runs (179 to 187 atoms): 727 to 834 s each on 16 vCPUs (AMD EPYC).", "r²SCAN relaxation in our DFT code, 3 runs (179 to 187 atoms): 390 to 3,103 s each on 60 vCPUs (AMD EPYC, Intel Xeon).", "r²SCAN single point in our DFT code (179 atoms): 361 s on 60 vCPUs (AMD EPYC).", "r²SCAN single point in our DFT code, 2 runs (183 to 187 atoms): 341 to 702 s each on 60 vCPUs (AMD EPYC, Intel Xeon)."]}